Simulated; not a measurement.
{"formula": "Ba2Zn3GaAl4", "space_group": "P-4m2", "property": "Bader charges", "method": {"name": "r²SCAN, with Bader's analysis of the density", "program": "our DFT code", "known_error": "In our tests on over 100 crystals, our DFT code's and VASP's mean charges of an element differed by 0.01 e in the median, and by about 0.3 e at most, in perchlorates, where our DFT code's match a calculation with all the electrons."}, "notes": ["Sites are numbered by element in the order of the structure's list, and are given only where an element's atoms differ by 0.05 e or more.", "A Bader charge is not an oxidation state: in a salt it's usually smaller, and in an alloy it also counts how the atoms share the space.", "Our own script averages the atoms' charges, and gives any maximum of the density on a bond between two like atoms of a non-metal or metalloid to those atoms.", "Electrons between the atoms, as in an electride, count as an atom's unless the density has a maximum there."], "values": {"mean_charges_e": {"Ba": 1.16, "Zn": -0.94, "Ga": -1.08, "Al": 0.4}, "charges_of_unlike_sites_e": {"Zn1": -0.67, "Zn2": -1.08}, "mean_basin_volumes_Å3": {"Ba": 26.2, "Zn": 24.0, "Ga": 26.1, "Al": 18.5}}, "structure": {"cell": {"a": 4.466, "c": 11.251}, "sites": [["Ba", "2g", 0, 0.5, 0.2468], ["Zn", "1a", 0, 0, 0], ["Zn", "2g", 0, 0.5, 0.6309], ["Ga", "1b", 0.5, 0.5, 0], ["Al", "1c", 0.5, 0.5, 0.5], ["Al", "1d", 0, 0, 0.5], ["Al", "2g", 0, 0.5, 0.8718]], "relaxed_in": "r²SCAN", "starting_structure": "a calculated one from the Alexandria database"}, "ground_state": {"method": "r²SCAN", "program": "our DFT code", "energy_above_hull_meV_per_atom": 34, "magnetic_order": "none"}, "run_times": {"this_property": ["Our DFT code, r²SCAN single point with Bader charges (10 atoms, 384 k-points): 43 s on 4 vCPUs (Intel Xeon)."]}}